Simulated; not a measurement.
{"formula": "Sr3NiSn3", "space_group": "C2/m", "property": "Bader charges", "method": {"name": "r²SCAN, with Bader's analysis of the density", "program": "our DFT code", "known_error": "In our tests on over 100 crystals, our DFT code's and VASP's mean charges of an element differed by 0.01 e in the median, and by about 0.3 e at most, in perchlorates, where our DFT code's match a calculation with all the electrons."}, "notes": ["Sites are numbered by element in the order of the structure's list, and are given only where an element's atoms differ by 0.05 e or more.", "A Bader charge is not an oxidation state: in a salt it's usually smaller, and in an alloy it also counts how the atoms share the space.", "Our own script averages the atoms' charges, and gives any maximum of the density on a bond between two like atoms of a non-metal or metalloid to those atoms.", "Electrons between the atoms, as in an electride, count as an atom's unless the density has a maximum there.", "The values leave out spin–orbit coupling."], "structure": {"cell": {"a": 11.91, "b": 4.77, "c": 15.721, "beta": 110.44}, "sites": [["Sr", "4i", 0.0237, 0, 0.3882], ["Sr", "4i", 0.0977, 0, 0.9176], ["Sr", "4i", 0.2464, 0, 0.2361], ["Ni", "4i", 0.2588, 0, 0.6004], ["Sn", "4i", 0.3335, 0, 0.4591], ["Sn", "4i", 0.3876, 0, 0.921], ["Sn", "4i", 0.4511, 0, 0.753]], "relaxed_in": "r²SCAN", "starting_structure": "a calculated one from the Alexandria database"}, "values": {"mean_charges_e": {"Sr": 1.33, "Ni": -0.68, "Sn": -1.1}, "charges_of_unlike_sites_e": {"Sn1": -0.63, "Sn2": -1.34, "Sn3": -1.33}, "mean_basin_volumes_Å3": {"Sr": 21.6, "Ni": 22.2, "Sn": 40.8}}, "ground_state": {"method": "r²SCAN", "program": "our DFT code", "energy_above_hull_meV_per_atom": 66, "magnetic_order": "none"}, "run_times": {"this_property": ["Our DFT code, r²SCAN single point with Bader charges (14 atoms, 288 k-points): 34 s on 16 vCPUs (AMD EPYC)."]}}